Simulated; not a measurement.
{"formula": "ZnC2O4", "space_group": "P2_1/c", "property": "infrared spectrum", "method": {"name": "r²SCAN, from the harmonic vibrations at Γ and the Born charges", "program": "dft", "known_error": "In our tests of r²SCAN on 200 measured infrared and Raman lines of 41 crystals, half of the frequencies were within 1.6% and nine in ten within 7%, soft ones worst, but no intensity was compared with a measurement."}, "notes": ["By symmetry, the optical modes are 9Ag + 9Bg, seen in Raman spectra alone; and 11Au + 10Bu, seen in infrared spectra alone.", "Only a few kinds of bond are examined in naming a mode's motion, so it may also stretch others.", "The lines are at their harmonic, transverse frequencies. Stability away from Γ wasn't calculated. Intensities are areas, averaged over directions and for a mole of the formula as it's written. A relative one has the largest as 100, and is null where symmetry forbids the line. Brackets give the direction of the field that is absorbed. Only the main shares of the kinetic energy are given.", "The remaining notes are on the crystal's structure and ground state.", "The gap in r²SCAN is typically 20 to 30% too narrow, by our tests."], "values": {"infrared_active_lines": 21, "strongest_line_cm-1": 1619, "its_intensity_km_per_mol": 2378, "total_intensity_km_per_mol": 3877, "highest_polar_longitudinal_frequency_cm-1": 1761, "lines": [{"frequency_cm-1": 60, "symmetry": "Bu (⊥ b)", "relative_intensity": 4, "raman_active": false, "kinetic_energy": "Zn 68%, O 23%", "motion": "stretches Zn–O"}, {"frequency_cm-1": 72, "symmetry": "Au (∥ b)", "relative_intensity": 3, "raman_active": false, "kinetic_energy": "Zn 82%", "motion": "stretches Zn–O"}, {"frequency_cm-1": 92, "symmetry": "Ag", "relative_intensity": null, "raman_active": true, "kinetic_energy": "O 89%", "motion": "turns C₂O₄ groups"}, {"frequency_cm-1": 120, "symmetry": "Au (∥ b)", "relative_intensity": 0, "raman_active": false, "kinetic_energy": "Zn 60%, O 29%"}, {"frequency_cm-1": 159, "symmetry": "Bu (⊥ b)", "relative_intensity": 1, "raman_active": false, "kinetic_energy": "Zn 82%"}, {"frequency_cm-1": 174, "symmetry": "Au (∥ b)", "relative_intensity": 1, "raman_active": false, "kinetic_energy": "Zn 65%, O 25%"}, {"frequency_cm-1": 208, "symmetry": "Bu (⊥ b)", "relative_intensity": 1, "raman_active": false, "kinetic_energy": "O 75%, C 22%", "motion": "shifts C₂O₄ groups"}, {"frequency_cm-1": 215, "symmetry": "Au (∥ b)", "relative_intensity": 0, "raman_active": false, "kinetic_energy": "O 98%", "motion": "bends C₂O₄ groups"}, {"frequency_cm-1": 222, "symmetry": "Bg", "relative_intensity": null, "raman_active": true, "kinetic_energy": "O 98%", "motion": "turns C₂O₄ groups"}, {"frequency_cm-1": 228, "symmetry": "Ag", "relative_intensity": null, "raman_active": true, "kinetic_energy": "O 100%", "motion": "turns C₂O₄ groups"}, {"frequency_cm-1": 236, "symmetry": "Bg", "relative_intensity": null, "raman_active": true, "kinetic_energy": "O 89%", "motion": "turns C₂O₄ groups"}, {"frequency_cm-1": 241, "symmetry": "Au (∥ b)", "relative_intensity": 0, "raman_active": false, "kinetic_energy": "O 68%, C 27%", "motion": "shifts C₂O₄ groups"}, {"frequency_cm-1": 242, "symmetry": "Bu (⊥ b)", "relative_intensity": 1, "raman_active": false, "kinetic_energy": "O 87%", "motion": "bends C₂O₄ groups"}, {"frequency_cm-1": 256, "symmetry": "Bg", "relative_intensity": null, "raman_active": true, "kinetic_energy": "O 92%", "motion": "turns C₂O₄ groups"}, {"frequency_cm-1": 266, "symmetry": "Ag", "relative_intensity": null, "raman_active": true, "kinetic_energy": "O 93%", "motion": "turns C₂O₄ groups"}, {"frequency_cm-1": 328, "symmetry": "Bu (⊥ b)", "relative_intensity": 9, "raman_active": false, "kinetic_energy": "Zn 48%, O 38%", "motion": "stretches Zn–O"}, {"frequency_cm-1": 332, "symmetry": "Au (∥ b)", "relative_intensity": 0, "raman_active": false, "kinetic_energy": "O 44%, Zn 38%, C 18%"}, {"frequency_cm-1": 477, "symmetry": "Au (∥ b)", "relative_intensity": 0, "raman_active": false, "kinetic_energy": "O 86%", "motion": "bends C₂O₄ groups"}, {"frequency_cm-1": 480, "symmetry": "Bu (⊥ b)", "relative_intensity": 3, "raman_active": false, "kinetic_energy": "O 92%", "motion": "bends C₂O₄ groups"}, {"frequency_cm-1": 520, "symmetry": "Bu (⊥ b)", "relative_intensity": 7, "raman_active": false, "kinetic_energy": "C 72%, O 28%", "motion": "bends C₂O₄ groups"}, {"frequency_cm-1": 530, "symmetry": "Au (∥ b)", "relative_intensity": 4, "raman_active": false, "kinetic_energy": "C 64%, O 36%", "motion": "bends C₂O₄ groups"}, {"frequency_cm-1": 531, "symmetry": "Ag", "relative_intensity": null, "raman_active": true, "kinetic_energy": "O 90%", "motion": "bends C₂O₄ groups"}, {"frequency_cm-1": 577, "symmetry": "Bg", "relative_intensity": null, "raman_active": true, "kinetic_energy": "O 89%", "motion": "bends C₂O₄ groups"}, {"frequency_cm-1": 617, "symmetry": "Ag", "relative_intensity": null, "raman_active": true, "kinetic_energy": "O 85%", "motion": "bends C₂O₄ groups"}, {"frequency_cm-1": 622, "symmetry": "Bg", "relative_intensity": null, "raman_active": true, "kinetic_energy": "O 84%, C 16%", "motion": "bends C₂O₄ groups"}, {"frequency_cm-1": 811, "symmetry": "Au (∥ b)", "relative_intensity": 4, "raman_active": false, "kinetic_energy": "O 76%, C 22%", "motion": "bends C₂O₄ groups"}, {"frequency_cm-1": 813, "symmetry": "Bu (⊥ b)", "relative_intensity": 3, "raman_active": false, "kinetic_energy": "O 76%, C 23%", "motion": "bends C₂O₄ groups"}, {"frequency_cm-1": 820, "symmetry": "Ag", "relative_intensity": null, "raman_active": true, "kinetic_energy": "C 89%", "motion": "bends C₂O₄ groups"}, {"frequency_cm-1": 825, "symmetry": "Bg", "relative_intensity": null, "raman_active": true, "kinetic_energy": "C 87%", "motion": "bends C₂O₄ groups"}, {"frequency_cm-1": 920, "symmetry": "Bg", "relative_intensity": null, "raman_active": true, "kinetic_energy": "O 77%, C 23%", "motion": "stretches C–C"}, {"frequency_cm-1": 922, "symmetry": "Ag", "relative_intensity": null, "raman_active": true, "kinetic_energy": "O 77%, C 23%", "motion": "stretches C–C"}, {"frequency_cm-1": 1349, "symmetry": "Au (∥ b)", "relative_intensity": 11, "raman_active": false, "kinetic_energy": "O 55%, C 45%", "motion": "stretches C–O symmetrically"}, {"frequency_cm-1": 1352, "symmetry": "Bu (⊥ b)", "relative_intensity": 8, "raman_active": false, "kinetic_energy": "O 54%, C 46%", "motion": "stretches C–O symmetrically"}, {"frequency_cm-1": 1474, "symmetry": "Bg", "relative_intensity": null, "raman_active": true, "kinetic_energy": "C 67%, O 33%", "motion": "stretches C–O symmetrically"}, {"frequency_cm-1": 1486, "symmetry": "Ag", "relative_intensity": null, "raman_active": true, "kinetic_energy": "C 67%, O 33%", "motion": "stretches C–O symmetrically"}, {"frequency_cm-1": 1617, "symmetry": "Ag", "relative_intensity": null, "raman_active": true, "kinetic_energy": "C 78%, O 22%", "motion": "stretches C–O antisymmetrically"}, {"frequency_cm-1": 1619, "symmetry": "Bu (⊥ b)", "relative_intensity": 100, "raman_active": false, "kinetic_energy": "C 71%, O 29%", "motion": "stretches C–O antisymmetrically"}, {"frequency_cm-1": 1628, "symmetry": "Au (∥ b)", "relative_intensity": 0, "raman_active": false, "kinetic_energy": "C 71%, O 29%", "motion": "stretches C–O antisymmetrically"}, {"frequency_cm-1": 1635, "symmetry": "Bg", "relative_intensity": null, "raman_active": true, "kinetic_energy": "C 77%, O 23%", "motion": "stretches C–O antisymmetrically"}]}, "structure": {"cell": {"a": 5.331, "b": 5.118, "c": 6.132, "beta": 119.68}, "sites": [["Zn", "2a", 0, 0, 0], ["C", "4e", 0.4554, 0.1182, 0.9101], ["O", "4e", 0.2015, 0.2029, 0.8223], ["O", "4e", 0.3574, 0.7099, 0.6351]], "relaxed_in": "r²SCAN", "starting_structure": "a calculated one from the Materials Project"}, "ground_state": {"method": "r²SCAN", "program": "dft", "energy_above_hull_meV_per_atom": 81, "magnetic_order": "none"}, "notes_on_the_results": {"notes": ["The Born charges, as means over directions and each element's atoms, are 2.43 for Zn, 1.66 for C and −1.44 for O. A line's dipole needn't follow from the mean Born charges, since their principal values run from 1.81 to 3.11 for Zn, from 0.94 to 2.88 for C and from −2.37 to −0.63 for O."]}, "run_times": {"this_property": ["r²SCAN DFPT Γ-point phonons, permittivity and Born charges with their ground state (14 atoms, 72 k-points, further k-points of its own for the field's response): 23 s on 16 vCPUs (AMD EPYC)."]}}